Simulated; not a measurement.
{"formula": "MgGa2O4", "space_group": "P4_122", "property": "Bader charges", "method": {"name": "r²SCAN, with Bader's analysis of the density", "program": "our DFT code", "known_error": "In our tests on over 100 crystals, our DFT code's and VASP's mean charges of an element differed by 0.01 e in the median, and by about 0.3 e at most, in perchlorates, where our DFT code's match a calculation with all the electrons."}, "notes": ["Sites are numbered by element in the order of the structure's list, and are given only where an element's atoms differ by 0.05 e or more.", "A Bader charge is not an oxidation state: in a salt it's usually smaller, and in an alloy it also counts how the atoms share the space.", "Our own script averages the atoms' charges, and gives any maximum of the density on a bond between two like atoms of a non-metal or metalloid to those atoms.", "The remaining notes are on the crystal's structure and ground state.", "The gap in r²SCAN is typically 20 to 30% too narrow, by our tests."], "structure": {"cell": {"a": 5.849, "c": 8.264}, "sites": [["Mg", "4a", 0, 0.2448, 0], ["Ga", "4b", 0.5, 0.2427, 0], ["Ga", "4c", 0.2533, 0.2533, 0.375], ["O", "8d", 0.0106, 0.2579, 0.751], ["O", "8d", 0.258, 0.4865, 0.9899]], "relaxed_in": "r²SCAN", "starting_structure": "a calculated one from the Open Quantum Materials Database"}, "values": {"mean_charges_e": {"Mg": 1.75, "Ga": 1.97, "O": -1.42}, "charges_of_unlike_sites_e": {"Ga1": 2.0, "Ga2": 1.94, "O1": -1.45, "O2": -1.39}, "mean_basin_volumes_Å3": {"Mg": 4.4, "Ga": 7.8, "O": 12.7}}, "ground_state": {"method": "r²SCAN", "program": "our DFT code", "energy_above_hull_meV_per_atom": 0, "magnetic_order": "none"}, "run_times": {"this_property": ["Our DFT code, r²SCAN single point with Bader charges (28 atoms, 150 k-points): 37 s on 4 vCPUs (AMD EPYC)."]}}